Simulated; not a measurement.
{"material": "amorphous Si₅₁B₃₂Al₁₇ oxynitride with 9% N", "family": "silicate glasses and oxynitrides", "design": {"base": "Si", "second": "Al", "second_percent": 17, "third": "B", "third_percent": 32, "fourth": null, "fourth_percent": 0, "nitrogen": 9}, "nominal_atomic_percent": {"Al": 6.34, "B": 11.94, "N": 5.64, "O": 57.04, "Si": 19.03}, "method": "One cell of this glass, which learned potentials quenched from the melt and DFT then relaxed. One cell's values scatter about the glass's. Springs kept the hot anions from pairing. So fast a quench leaves more disorder than a real glass has, and the composition may really crystallise or unmix. VASP then calculated the cells in r²SCAN+rVV10 at one k-point, without spin. A cell counts as relaxed if no force is over 0.15 eV/Å. A learned potential proposes how the ions follow a strain or a field, and directions in which it slides are pinned. That can leave one cell's modulus a fifth too high. The moduli are Voigt's averages, an upper bound. Neighbours are counted within 1.32 times the cation's usual distance to its three nearest anions, and their means are over the cations. The mean bond length averages each kind of bond's median. The formation energy is from the elements' crystals and molecules, whose runs had their own cutoff and k-meshes, with no correction. The electrons' responses are plain r²SCAN's. The spectrum is of independent electrons on a finer mesh, with the empty bands raised by HSE06's shift. Tauc's line is fitted where α is 30,000 to 200,000 per cm, and no gap is given where it ends well below the cells' lowest transitions. The index is at 633 nm, from ε∞ in a finite field, with that spectrum's dispersion.", "check_against_measurements": {"summary": "Against measurements on dense films and bulk glasses of oxides and oxynitrides, this method's mean error, and its root-mean-square error in a change, were: density 1% low and 5% (45 cases); Young's modulus 18% low and 21% (29 cases); index 1% high and 3% (34 cases); dielectric constant κ 3% low and 37% (76 cases); Tauc gap 13% low and 23% (31 cases, and 1 with no value). Over amorphous materials of all sorts, they were 1% high and 2% for 50 bond lengths, and 1% high and 13% for 53 coordination numbers. No formation energy or thermal conductivity was compared.", "properties": {"density": {"bar": "met", "least_change_taken_as_resolved": "12%"}, "Young's modulus": {"bar": "missed, with an error in a change of 21% (23% among films), against a bar of 11% and 64% for predicting no change", "least_change_taken_as_resolved": "26%"}, "refractive index": {"bar": "missed, with an error in a change of 4.1% among films, against a bar of 3.5% and 19% for predicting no change", "least_change_taken_as_resolved": "7%"}, "dielectric constant κ": {"bar": "missed, with an error in a change of 37% (45% among films), against a bar of 15% and 90% for predicting no change", "least_change_taken_as_resolved": "57%"}, "Tauc gap": {"bar": "missed, with an error in a change of 23%, against a bar of 9% and 39% for predicting no change", "least_change_taken_as_resolved": "26%"}, "mean bond length": {"bar": "missed, with an error in a change of 2.7% among films, against a bar of 2% and 22% for predicting no change", "least_change_taken_as_resolved": "4%"}, "mean coordination number": {"bar": "missed, with an error in a change of 13% (15% among films), against a bar of 10% and 69% for predicting no change", "least_change_taken_as_resolved": "17%"}}}, "caution": "Some of these results are doubtful; see the notes after them.", "atoms_in_the_cell": {"Al": 7, "B": 12, "N": 5, "O": 59, "Si": 19}, "density_g_per_cm3": 2.424, "youngs_modulus_gpa": 82.741, "mean_coordination": 3.684, "mean_bond_length_angstrom": 1.591, "formation_energy_ev_per_atom": -2.679, "static_dielectric_constant": 4.849, "refractive_index": 1.565, "tauc_gap_ev": 6.867, "bulk_modulus_gpa": 52.403, "shear_modulus_gpa": 33.448, "electronic_dielectric_constant": 2.417, "hse06_gap_between_levels_at_gamma_ev": 5.166, "failures": [], "structure_from_the_learned_potential": {"cubic_cell_side_angstrom": 10.88, "positions_angstrom": {"Al": [[3.598, 6.628, 4.126], [9.314, 5.444, 3.66], [5.59, 8.752, 9.215], [7.562, 7.763, 0.506], [2.532, 9.655, 8.686], [4.379, 2.965, 0.193], [4.754, 2.783, 8.179]], "B": [[7.441, 3.688, 7.677], [7.142, 2.059, 1.126], [1.729, 9.325, 6.171], [10.801, 1.606, 0.527], [5.615, 4.061, 1.677], [3.581, 5.084, 9.046], [6.681, 0.244, 5.856], [7.386, 5.349, 5.918], [7.069, 8.319, 3.244], [0.705, 10.158, 1.411], [6.177, 6.266, 2.664], [6.599, 1.116, 3.406]], "N": [[9.304, 0.557, 8.584], [7.941, 1.317, 0.045], [4.181, 4.074, 1.612], [2.286, 5.514, 9.565], [6.172, 3.014, 0.826]], "O": [[7.144, 9.993, 9.165], [3.953, 9.58, 1.92], [5.2, 6.796, 3.361], [0.614, 0.941, 4.226], [3.167, 7.294, 0.676], [9.632, 7.346, 6.066], [6.094, 7.806, 10.516], [3.59, 1.383, 0.114], [7.644, 10.513, 6.619], [3.173, 2.592, 7.49], [6.231, 6.011, 6.239], [3.795, 6.994, 5.814], [4.162, 9.985, 9.392], [2.496, 2.511, 3.085], [0.609, 1.768, 7.487], [0.573, 6.947, 0.168], [0.074, 6.645, 8.193], [2.566, 7.708, 3.188], [2.922, 9.832, 6.8], [1.511, 4.464, 1.815], [8.793, 6.768, 10.743], [10.531, 4.836, 9.904], [2.247, 8.105, 9.25], [5.797, 10.71, 0.305], [0.308, 0.335, 0.631], [6.398, 9.388, 2.815], [5.315, 1.443, 9.126], [0.072, 9.898, 2.578], [1.244, 10.736, 9.052], [5.373, 0.242, 6.349], [8.174, 9.421, 0.657], [5.341, 8.06, 7.68], [1.689, 9.344, 1.011], [9.867, 5.128, 1.528], [0.826, 8.818, 7.028], [4.39, 9.615, 4.512], [10.507, 1.999, 10.027], [4.19, 3.903, 9.535], [1.562, 9.543, 4.867], [1.566, 3.029, 5.454], [1.006, 4.27, 7.601], [8.06, 4.618, 6.903], [9.846, 7.102, 3.536], [10.368, 4.065, 3.652], [7.689, 8.306, 4.436], [7.424, 1.625, 2.449], [5.293, 0.771, 3.085], [4.278, 5.677, 8.053], [10.645, 2.511, 1.488], [3.07, 4.998, 3.937], [7.229, 7.238, 2.297], [9.866, 9.609, 4.813], [9.295, 8.846, 8.078], [7.922, 5.406, 4.672], [3.106, 0.957, 5.125], [7.073, 0.837, 4.684], [6.447, 5.023, 2.211], [6.187, 3.304, 7.398], [8.199, 3.124, 8.738]], "Si": [[4.917, 6.696, 6.915], [0.763, 5.283, 8.794], [2.88, 4.079, 2.662], [2.82, 8.416, 1.797], [10.393, 7.876, 7.373], [2.083, 7.006, 10.392], [1.676, 2.924, 7.042], [1.947, 1.864, 4.435], [4.647, 0.477, 10.212], [4.956, 10.063, 3.047], [0.019, 3.979, 2.146], [9.285, 8.082, 4.664], [0.283, 10.254, 4.114], [8.748, 1.883, 9.553], [3.982, 10.637, 5.682], [8.357, 10.159, 8.015], [0.11, 0.892, 8.716], [10.134, 5.987, 0.127], [7.371, 10.57, 10.812]]}}, "structure_relaxed_by_dft": {"cubic_cell_side_angstrom": 10.854, "positions_angstrom": {"Al": [[3.583, 6.613, 4.116], [9.294, 5.449, 3.597], [5.581, 8.734, 9.193], [7.535, 7.74, 0.512], [2.54, 9.617, 8.668], [4.378, 2.958, 0.182], [4.759, 2.773, 8.144]], "B": [[7.446, 3.686, 7.63], [7.137, 2.066, 1.115], [1.717, 9.292, 6.161], [10.769, 1.61, 0.522], [5.601, 4.051, 1.662], [3.58, 5.068, 9.019], [6.661, 0.257, 5.85], [7.368, 5.356, 5.867], [7.048, 8.302, 3.249], [0.695, 10.126, 1.409], [6.164, 6.249, 2.671], [6.595, 1.132, 3.401]], "N": [[9.288, 0.542, 8.55], [7.94, 1.317, 0.036], [4.167, 4.084, 1.59], [2.283, 5.478, 9.554], [6.167, 3.017, 0.813]], "O": [[7.123, 9.965, 9.152], [3.938, 9.566, 1.924], [5.185, 6.788, 3.361], [0.594, 0.946, 4.207], [3.177, 7.263, 0.688], [9.614, 7.307, 6.052], [6.066, 7.785, 10.501], [3.574, 1.382, 0.122], [7.608, 10.463, 6.605], [3.176, 2.587, 7.462], [6.204, 6.01, 6.192], [3.761, 6.99, 5.802], [4.164, 9.957, 9.376], [2.475, 2.505, 3.055], [0.635, 1.711, 7.438], [0.581, 6.922, 0.184], [0.063, 6.604, 8.2], [2.546, 7.689, 3.188], [2.915, 9.811, 6.79], [1.495, 4.46, 1.799], [8.768, 6.755, 10.716], [10.503, 4.806, 9.927], [2.275, 8.065, 9.228], [5.792, 10.698, 0.324], [0.315, 0.347, 0.644], [6.389, 9.38, 2.818], [5.305, 1.439, 9.108], [0.059, 9.861, 2.575], [1.255, 10.694, 9.052], [5.349, 0.279, 6.342], [8.16, 9.391, 0.67], [5.341, 8.052, 7.654], [1.683, 9.313, 1.007], [9.823, 5.143, 1.572], [0.828, 8.775, 7.027], [4.386, 9.597, 4.51], [10.497, 1.988, 9.98], [4.198, 3.889, 9.499], [1.542, 9.519, 4.859], [1.56, 3.037, 5.431], [0.978, 4.216, 7.616], [8.048, 4.636, 6.861], [9.83, 7.108, 3.516], [10.34, 4.057, 3.666], [7.655, 8.274, 4.448], [7.419, 1.64, 2.438], [5.286, 0.788, 3.074], [4.271, 5.672, 8.027], [10.579, 2.527, 1.463], [3.062, 4.979, 3.924], [7.211, 7.229, 2.294], [9.822, 9.594, 4.826], [9.262, 8.803, 8.066], [7.897, 5.41, 4.614], [3.081, 0.954, 5.102], [7.061, 0.854, 4.681], [6.436, 5.009, 2.211], [6.194, 3.279, 7.36], [8.215, 3.127, 8.689]], "Si": [[4.9, 6.692, 6.889], [0.753, 5.244, 8.799], [2.872, 4.073, 2.636], [2.812, 8.395, 1.797], [10.365, 7.834, 7.366], [2.094, 6.974, 10.375], [1.673, 2.902, 7.017], [1.929, 1.867, 4.411], [4.638, 0.474, 10.2], [4.948, 10.054, 3.044], [0.012, 3.965, 2.159], [9.255, 8.061, 4.664], [0.26, 10.231, 4.109], [8.739, 1.879, 9.509], [3.967, 10.62, 5.676], [8.332, 10.119, 7.993], [0.119, 0.864, 8.683], [10.105, 5.978, 0.152], [7.363, 10.546, 10.796]]}}, "notes_on_the_results": {"known_limit": "Over the 6 cells of amorphous Si₅₁B₃₂Al₁₇ oxynitride with 9% N, 5 of the 72 B atoms have only two neighbours. The learned potential's fast quench often leaves such atoms, so boron's coordination here, and the properties that depend on it, needn't be a real glass's."}, "run_times": ["melt and quench on the learned potential PET-MAD-S 1.6 (with VASP's single points, to correct its pressure), 6 runs (99 to 102 atoms): 7,510 to 9,007 s each on 4 vCPUs (AMD EPYC).", "r²SCAN+rVV10 relaxation in VASP, 6 runs (99 to 102 atoms): 261 to 1,174 s each on 16 vCPUs (AMD EPYC, Intel Xeon).", "r²SCAN response to a field in VASP, 4 runs (99 to 102 atoms): 1,263 to 1,694 s each on 16 vCPUs (AMD EPYC).", "r²SCAN+rVV10 force constants in VASP, 4 runs (99 to 102 atoms): 577 to 804 s each on 16 vCPUs (AMD EPYC).", "r²SCAN+rVV10 elastic constants in VASP, 6 runs (99 to 102 atoms): 670 to 1,300 s each on 16 vCPUs (AMD EPYC).", "HSE06 levels in VASP, 4 runs (99 to 102 atoms): 113 to 207 s each on 16 vCPUs (AMD EPYC, Intel Xeon).", "r²SCAN optical spectrum in VASP, 4 runs (99 to 102 atoms): 429 to 822 s each on 16 vCPUs (AMD EPYC, Intel Xeon).", "r²SCAN response to a field in VASP (again, by damped steps, as the Born charges had missed their sum rule) (99 atoms): 1,649 s on 16 vCPUs (AMD EPYC)."]}